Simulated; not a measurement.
{"property": "core-level binding energies and their shifts (XPS)", "surface": "α-cristobalite SiO₂(101) with 4.9 single silanols per nm²", "species": "What this step leaves on the surface.", "step": "Ligand's removal by a hydrogen atom, on α-cristobalite SiO₂(101) with 4.9 single silanols per nm²: first SbCl₃ binds at O–H and loses Cl as HCl; and in this step an H atom takes the grafted group's Cl, as HCl", "equation": "O–SbCl₂* + H → O–SbCl* + HCl", "notation": "A star marks what is bound to the surface. The atoms before a grafted atom count the surface's hydrogens that its ligands have taken, and it may be bonded to more.", "molecules": ["SbCl₃, antimony trichloride", "H, hydrogen atom", "HCl, hydrogen chloride"], "structure_from": "r²SCAN+rVV10 in our DFT code relaxed it, after a search with a learned potential. In that functional the step's energy is -0.78 eV, where a negative one is downhill. That doesn't show that the step occurs, and the product may have lower forms.", "series": ["Core levels after a step on α-cristobalite SiO₂(101) with 4.9 single silanols per nm²: first MCl₃ binds at O–H and loses Cl as HCl; and in this step an H atom takes the grafted group's Cl, as HCl, changing the central atom M", "Core levels after a step on α-cristobalite SiO₂(101) with 4.9 single silanols per nm²: first SbL₃ binds at O–H and loses L as HL; and in this step an H atom takes the grafted group's L, as HL, changing the ligand L"], "slab": "The slab was cut from the bulk crystal, with two sheets of tetrahedra. Its lowest layers are held at the bulk's places, and their cut bonds are capped with H. Its top was annealed with the learned potential PET-MAD-S 1.6, and r²SCAN+rVV10 then chose among several forms. Here its cell has 64 O, 32 Si, 15 H, Sb and Cl in all, on 1.63 nm², which makes 0.61 of the added species per nm².", "definition": "A binding energy is the energy that takes one electron out of that atom's core shell, with the other electrons relaxed and the nuclei held, as in the main line of an X-ray photoelectron spectrum (XPS). It counts from the clean face's vacuum level, with the substrate's own lines held where they are on the clean face, as spectra are aligned in practice. A measured spectrum counts from the sample's Fermi level, and so lies several eV lower, so it's the distances between the lines here, the substrate's included, that compare with one. A shift is this line less the other, so that a positive one is a higher binding energy. Its initial-state part is the change in the depth of the shell's Kohn–Sham level without a hole, and its final-state part is the rest, which is negative where the hole is better screened. Satellites, multiplets and vibrations are left out.", "method": "Plane-wave PAW DFT in VASP 6.6.1, in r²SCAN, HSE06 and PBEsol, all on that one structure, with a cutoff of 450 eV, real-space projectors, Gaussian smearing of 0.05 eV, the Γ point, and the Coulomb kernel cut off across the vacuum. The PAW files are O, Si_GW, H, Sb_d_GW and Cl_GW. Each energy is the difference of two self-consistent total energies, with and without the hole (ΔSCF). The hole is spherical and has no spin, and the rest of the core is frozen. The runs are spin-polarised, with the total moment held at 1 μB. The electron leaves the slab. Our own classical correction turns the thin slab, with a hole in every cell, into a thick solid with one hole. It treats the hole as a charge in a layered dielectric (after Komsa and Pasquarello, Phys. Rev. Lett. 110, 095505, 2013), whose permittivity is the slab's own answer to a field in r²SCAN. With a hole the bands' fillings are held, with few or no empty bands, so VASP's warnings of too few bands and of their order are expected. The energy is minimised until a step gains under 3 meV, or for at most 21 steps (twice, if those still gain over 30), in PBEsol from the ground state's orbitals, and then in each other functional from the last one's. That aims at the state which grows out of the ground state, though where the hole pulls an empty level down, electrons can drift into it. Charges are Bader's, from critic2, and count the hole's own. They're only a rough guide to a shift, since a hole makes its atom's basin swell, and the border between two atoms of one element moves easily. So a species' gain of Bader electrons overstates what the hole draws from the slab, most of all where its atom is bonded to the surface. A bond here is a distance within about 0.4 Å of the sum of two covalent radii.", "scale": "The calculation gives only differences, so each functional is made to match one measured line of each element, which no shift depends on: Sb 3d5/2 at 528.2 eV from the Fermi level in antimony (as given by the X-Ray Data Booklet), with HSE06 made to match r²SCAN on SbH3 gas instead; Cl 2p3/2 at 207.39 eV in HCl gas (as given by Beach, 1985); O 1s at 539.9 eV in H2O gas (as given by Ozaki et al., 2016); Si 2p3/2 at 107.1 eV in SiH4 gas (our estimate from the 107.3 eV that Ozaki et al., 2016 give for Si 2p, which we take for the doublet's centre). ", "known_errors": "Our lab check was on OH, water and small molecules on oxides, half of them on TiO₂. r²SCAN missed 14 measured shifts between two lines of one element in one sample by 0.30 eV on average, or 11% of their mean size (HSE06 by 0.31 eV and PBEsol by 0.29 eV), and by 1.1 at most, and had the right sign in 14 of the 14 of 0.2 eV or more. It missed 4 distances between lines of unlike elements by 0.34 eV on average, or 0.16% (HSE06 by 0.26 eV and PBEsol by 0.53 eV), and by 0.5 at most. That met our own marks. It had no case like this one, with such a species on this sort of substrate, so these values' errors may be larger. The scale of Sb is set in a metallic crystal, and carries over to other materials less well. On such scales r²SCAN's binding energies of gases were off from measurements by -0.1 to +0.1 eV for Sn, -1.2 to -0.3 eV for Ti, -1.1 to -0.3 eV for Cr, +0.3 to +0.4 eV for Fe and +0.2 to +0.9 eV for Co (at most 0.3%), and no other element was tested. A distance between such a line and another element's has that error too, and shifts between like compounds should be surer. On the molecules by which we chose the PAW files, r²SCAN's shifts differed on average from those of all-electron PySCF, whose whole core relaxes, by 0.01 eV for Sb (0%; 3 molecules; 0.03 eV in the final-state part alone), 0.09 eV for Cl (3%; 7 molecules; 0.03 eV in the final-state part alone), 0.03 eV for O (2%; 8 molecules; 0.05 eV in the final-state part alone) and 0.18 eV for Si (7%; 6 molecules; 0.11 eV in the final-state part alone). In tests on a few insulators and semiconductors, a line moved by 0.03 eV on average and 0.16 at most with the holes twice as far apart, at the same coverage (21 holes, in PBEsol); by 0.03 eV on average and 0.10 at most with a thicker slab (9 holes, in PBEsol); by 0.01 eV on average and 0.08 at most with a finer k-mesh (15 holes, in PBEsol); by 0.03 eV on average and 0.13 at most with a cutoff of 600 eV and exact projectors (9 holes, in r²SCAN). Between our thin slabs of one compound, the distance of the substrate's own lines from each other varies by up to about 0.4 eV (0.7 in SrTiO₃). No shift of a surface species from a free molecule was checked against measurements, and such a one also has the error of the face's vacuum level. The lines are for this coverage, and include the field of the species in the other cells. In three PBEsol tests outside metals, a quarter of the coverage moved a line by 0.14 to 0.37 eV, or 14 to 27% of the species' change to the vacuum level. A line also depends on its structure: bonds 0.02 Å shorter moved one molecule's Hf 4f by 0.22 eV.", "substrate": {"about": "Its own lines are of a hole on one atom near the clean slab's middle, which is only 4 Å under its outermost atoms, moved by their initial-state shifts to the mean of that element's atoms there.", "binding_energy_eV": {"Si 2p3/2": {"r²SCAN": 108.64, "HSE06": 108.69, "PBEsol": 108.4}, "O 1s": {"r²SCAN": 537.97, "HSE06": 537.95, "PBEsol": 537.94}}, "electronic_permittivity_in_the_slab's_middle_in_r²SCAN": 2.2, "change_of_the_vacuum_level_from_the_clean_face's_in_r²SCAN_eV": -0.16}, "lines": [{"line": "Sb 3d5/2", "atom": "Sb1", "which_is": "Sb in ClSb, bonded to Cl, and to O of the surface", "atoms_like_it_with_itself": 1, "bond_lengths_ang": {"Cl": [2.41], "surface O": [1.94]}, "height_over_the_clean_face's_outermost_heavy_atom_ang": 1.3, "doubt": "Its energy was slow to settle, probably as electrons drifted into a level that the hole pulls down. So every functional's value may include some or all of that transfer, and a measured line may be split, or lie higher. The atom has a moment, so its measured line is split by the hole's spin, and this is only about the mean of those parts.", "binding_energy_eV": {"r²SCAN": 536.24, "HSE06": 536.4, "PBEsol": 536.15}, "in_r²SCAN": {"bader_charge_without_and_with_the_hole_e": [1.29, 1.72], "species'_gain_of_bader_electrons_with_the_hole": 0.32, "moment_without_and_with_the_hole_muB": [0.46, 0.49], "correction_for_the_hole's_images_already_included_eV": 2.16}}, {"line": "Cl 2p3/2", "atom": "Cl2", "which_is": "Cl in ClSb, bonded to Sb", "atoms_like_it_with_itself": 1, "bond_lengths_ang": {"Sb": [2.41]}, "hydrogen_bonds": ["accepted from O, 2.52 Å from the H"], "height_over_the_clean_face's_outermost_heavy_atom_ang": 2.0, "doubt": "Its energy was slow to settle, probably as electrons drifted into a level that the hole pulls down. So every functional's value may include some or all of that transfer, and a measured line may be split, or lie higher. ", "binding_energy_eV": {"r²SCAN": 204.89, "HSE06": 204.88, "PBEsol": 204.94}, "in_r²SCAN": {"bader_charge_without_and_with_the_hole_e": [-0.6, 0.07], "species'_gain_of_bader_electrons_with_the_hole": 0.17, "correction_for_the_hole's_images_already_included_eV": 2.22}}, {"line": "O 1s", "atom": "O3", "which_is": "surface O bonded to Si, and to Sb of the species", "atoms_like_it_with_itself": 1, "bond_lengths_ang": {"Si": [1.6], "species Sb": [1.94]}, "height_over_the_clean_face's_outermost_heavy_atom_ang": -0.3, "doubt": "Its energy was slow to settle, probably as electrons drifted into a level that the hole pulls down. So every functional's value may include some or all of that transfer, and a measured line may be split, or lie higher. ", "binding_energy_eV": {"r²SCAN": 537.13, "HSE06": 537.08, "PBEsol": 537.22}, "shifts": [{"from": "the substrate's own line", "eV": {"r²SCAN": -0.84, "HSE06": -0.88, "PBEsol": -0.72}, "initial-state_part_in_r²SCAN_eV": -0.21, "final-state_part_in_r²SCAN_eV": -0.63}], "in_r²SCAN": {"bader_charge_without_and_with_the_hole_e": [-1.47, -0.85], "correction_for_the_hole's_images_already_included_eV": 2.07}}], "agreement_of_the_functionals": {"shifts_whose_sign_they_agree_on": 1, "shifts_whose_sign_they_disagree_on": 0, "their_mean_span": "0.16 eV, or 19% of the shifts' mean size"}, "clean_face's_top_atoms'_binding_energies_in_r²SCAN_eV": ["O bonded to H and Si, 0.3 Å deep: 538.52", "O bonded to 2 Si, 1.3 Å deep: 538.13", "O bonded to 2 Si, 1.9 Å deep: 538.04", "O bonded to 2 Si, 2.9 Å deep: 537.98"], "structure": {"about": "In Å, with z along the outward normal. The atoms with lines are numbered, and the rest of the species and the slab's nearest atoms follow.", "cell_ang": [[12.857, 0.0, 0.0], [-2.052, 12.692, 0.0], [0.0, 0.0, 21.0]], "atoms": ["Sb1 0.00 0.00 0.00", "Cl2 -2.18 0.76 0.71", "O3 -0.74 -0.71 -1.65", "Si -0.80 -1.32 -3.13", "H -1.60 2.60 -0.90", "O -0.25 -0.23 -4.19", "O -2.30 -1.77 -3.51", "O 0.09 -2.67 -3.23", "H -4.11 1.82 -0.89", "O 2.77 -0.45 -1.31", "O -0.76 2.97 -1.19", "Si 0.56 1.18 -4.18", "O 1.75 1.17 -3.08", "O -3.64 0.42 -3.22", "O -4.23 2.44 -1.61", "H 2.99 -1.39 -1.27"]}, "run_times": ["the ground state of a slab in VASP, in PBEsol and then r²SCAN and then HSE06, with its answer to a field (113 atoms): 5,806 s on 16 vCPUs (AMD EPYC).", "a core hole of a slab in VASP, in PBEsol and then r²SCAN and then HSE06, 3 runs (113 atoms): 1,649 to 2,657 s each on 16 vCPUs (AMD EPYC, Intel Xeon)."]}